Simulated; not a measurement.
{"material": "Ga0.75Sc0.25N with B on 16.7% of the cation sites, stress-free", "series": ["Wurtzites with 8 B on cation sites, in a cell of 48 formula units, stress-free: the host changes", "Ga0.75Sc0.25N with n B on cation sites, in a cell of 48 formula units, stress-free: the number n changes", "Ga0.75Sc0.25N with 8 X on cation sites, in a cell of 48 formula units, stress-free: the element X changes"], "method": "Plane-wave PAW DFT in our DFT code, with static nuclei, in a neutral periodic cell of 48 formula units, Ga28Sc12B8N48. Structures were searched with the learned potential PET-MAD, which also proposed the steps, and relaxed on r²SCAN+rVV10's forces at the k-point (¼, ¼, ¼). Values in r²SCAN, PBEsol and LDA are each relaxed again in that functional, on its own lattice, and HSE06's are single points on the r²SCAN+rVV10 structures. Energies, gaps and charges are taken on four k-points that include Γ, after a search for lower electronic states, which also tries spin in the main method, and in the others if the gap is narrow. A gap is between the last filled and the first empty level there, a defect's included. The smooth cutoff is centred at 570 eV, or 510 eV in HSE06. The cell's size and c/a are free, and it keeps its hexagonal or cubic shape. The cations are in one fixed quasi-random arrangement. Coordinations are Hoppe's effective ones, with their weighted bond lengths. The layered structure is the wurtzite's own cell, relaxed with each column's mean buckling held at zero, so it needn't be a minimum. Rock salt and zinc blende have a quasi-random arrangement of their own. Two cells' levels are lined up by the mean electrostatic potential at their N atoms. There is no vibrational, surface or interface energy.", "known_errors": ["The checks against measurements give mean differences, for r²SCAN+rVV10 unless another method is named. Our marks were set beforehand. A value's is in brackets, and changes between compositions or stresses have to be within 50% of their size, with 80% going the right way.", "The lattice constant a, against AlScN and GaScN films: 0.8% off on 13 values (mark 1%); the changes are 31% off; 9 of 9 go the right way. This met our marks.", "The ratio c/a, against AlScN, AlBN, GaScN and ZnMgO films: 0.9% off on 20 values (mark 1.5%); the changes are 33% off; 12 of 12 go the right way. This met our marks.", "The HSE06 gap, against AlScN, AlBN, AlYN and ZnMgO films: 12% off on 13 values (mark 10%); the changes are 39% off; 7 of 8 go the right way. This missed our marks.", "The dopant's share past which rock salt is lower than wurtzite, against where it first appears in films: 33% off on 4 values (mark 25%). This missed our marks. It's 49% against 35 to 40% in AlScN, 37% against 58% in ZnMgO, and 19% against 30% in AlCrN.", "Other dopants weren't checked, nor the effects of vacancies or strain.", "VASP's r²SCAN+rVV10 differs by 1% on 7 energies (of 339 meV per formula unit on average).", "In undoped crystals, on 33 energies (of 350 meV per formula unit on average), the differences from the RPA are 3% for r²SCAN+rVV10, 5% for r²SCAN, 9% for PBEsol, 6% for LDA and 4% for HSE06.", "A doped cell's stress-free phases are searched twice, the second time harder. So a lower form may remain.", "Another quasi-random arrangement of the dopants changed 36 energies between phases by 5% on average, and 27 meV per formula unit at most."], "energy_over_the_wurtzite_phase_meV_per_formula_unit": {"layered hexagonal (held flat)": {"r²SCAN+rVV10": 221.9, "r²SCAN": 217.5, "PBEsol": 226.2, "LDA": 239.2, "HSE06": 221.8, "methods_agree_on_the_sign": "yes"}, "zinc blende": {"r²SCAN+rVV10": 27.6, "r²SCAN": 24.1, "PBEsol": 31.1, "LDA": 33.9, "HSE06": 31.2, "methods_agree_on_the_sign": "yes"}}, "lowest_of_these": {"r²SCAN+rVV10": "wurtzite", "r²SCAN": "wurtzite", "PBEsol": "wurtzite", "LDA": "wurtzite", "HSE06": "wurtzite"}, "changes": {"from": "GaN with Sc on 25% of the cation sites, stress-free", "the layered hexagonal (held flat) phase's energy over the wurtzite phase's, in meV per formula unit": {"r²SCAN+rVV10": -46.3, "r²SCAN": -61.3, "PBEsol": -22.1, "LDA": -12.9, "HSE06": -54.3, "methods_agree_on_the_sign": "yes"}, "the zinc blende phase's energy over the wurtzite phase's, in meV per formula unit": {"r²SCAN+rVV10": -24.3, "r²SCAN": -27.5, "PBEsol": -15.7, "LDA": -13.2, "HSE06": -25.4, "methods_agree_on_the_sign": "yes"}, "the wurtzite phase's gap, in eV": {"r²SCAN+rVV10": -0.26, "r²SCAN": -0.29, "PBEsol": -0.23, "LDA": -0.28, "HSE06": -0.26, "methods_agree_on_the_sign": "yes"}, "the wurtzite phase's last filled and first empty levels, in eV": {"HSE06": [0.56, 0.31]}}, "phases": {"wurtzite": {"search": "PET-MAD relaxed 51 starts, of which 51 kept this phase, and r²SCAN+rVV10 refined 3.", "r²SCAN+rVV10": {"a_A": 3.176, "c_A": 5.037, "c_over_a": 1.586, "mean_u": 0.3885, "least_and_most_buckling_of_a_column_A": [0.14, 0.78], "volume_per_cation_site_A3": 22.0, "by_element": {"Ga": {"coordination": 3.9, "bond_A": 1.948, "bader_charge_e": 1.63}, "B": {"coordination": 3.7, "bond_A": 1.611, "bader_charge_e": 2.21}, "Sc": {"coordination": 4.0, "bond_A": 2.07, "bader_charge_e": 1.88}, "N": {"coordination": 3.1, "bond_A": 1.834, "bader_charge_e": -1.79}}}, "r²SCAN": {"a_A": 3.182, "c_A": 5.052}, "PBEsol": {"a_A": 3.175, "c_A": 5.037}, "LDA": {"a_A": 3.147, "c_A": 4.991}, "gap_eV": {"r²SCAN+rVV10": 2.57, "r²SCAN": 2.54, "PBEsol": 2.15, "LDA": 2.31, "HSE06": 3.4}}, "layered hexagonal (held flat)": {"r²SCAN+rVV10": {"a_A": 3.266, "c_A": 4.872, "c_over_a": 1.492, "mean_u": 0.5, "least_and_most_buckling_of_a_column_A": [0.0, 0.0], "volume_per_cation_site_A3": 22.5, "by_element": {"Ga": {"coordination": 3.5, "bond_A": 1.935, "bader_charge_e": 1.66}, "B": {"coordination": 2.7, "bond_A": 1.468, "bader_charge_e": 2.24}, "Sc": {"coordination": 4.1, "bond_A": 2.092, "bader_charge_e": 1.9}, "N": {"coordination": 2.5, "bond_A": 1.751, "bader_charge_e": -1.82}}}, "r²SCAN": {"a_A": 3.268, "c_A": 4.919}, "PBEsol": {"a_A": 3.269, "c_A": 4.854}, "LDA": {"a_A": 3.243, "c_A": 4.787}, "gap_eV": {"r²SCAN+rVV10": 2.11, "r²SCAN": 2.12, "PBEsol": 1.71, "LDA": 1.89, "HSE06": 2.92}, "last_filled_and_first_empty_levels'_shifts_from_the_wurtzite_phase_eV": {"HSE06": [0.16, -0.32]}}, "rock salt": {"search": "PET-MAD relaxed 27 starts, of which 0 kept this phase, and r²SCAN+rVV10 refined 2.", "not_found": "In r²SCAN+rVV10 it distorted past our own limit of 0.40 Å rms. It ended 0.65 Å rms from that lattice's sites. That end lies at +390.6 meV per formula unit from the wurtzite phase."}, "zinc blende": {"search": "PET-MAD relaxed 67 starts, of which 67 kept this phase, and r²SCAN+rVV10 refined 4.", "r²SCAN+rVV10": {"a_A": 4.469, "volume_per_cation_site_A3": 22.32, "by_element": {"Ga": {"coordination": 4.0, "bond_A": 1.952, "bader_charge_e": 1.61}, "Sc": {"coordination": 3.9, "bond_A": 2.072, "bader_charge_e": 1.87}, "B": {"coordination": 3.2, "bond_A": 1.543, "bader_charge_e": 2.24}, "N": {"coordination": 2.9, "bond_A": 1.792, "bader_charge_e": -1.78}}}, "r²SCAN": {"a_A": 4.479}, "PBEsol": {"a_A": 4.469}, "LDA": {"a_A": 4.428}, "gap_eV": {"r²SCAN+rVV10": 1.8, "r²SCAN": 1.8, "PBEsol": 1.43, "LDA": 1.59, "HSE06": 2.55}, "last_filled_and_first_empty_levels'_shifts_from_the_wurtzite_phase_eV": {"HSE06": [0.61, -0.24]}}}, "r²SCAN+rVV10_structure_of_the_wurtzite_phase": {"cell_A": [[9.528, 0.0, 0.0], [0.0, 11.002, 0.0], [0.0, 0.0, 10.074]], "fractional_positions": {"Ga": "0.9930 0.0064 0.9996; 0.1618 0.2530 0.9949; 0.0010 0.1712 0.2597; 0.1584 0.4223 0.2521; 0.9910 0.0125 0.5058; 0.9914 0.1860 0.7481; 0.9948 0.4959 0.9846; 0.1512 0.9129 0.2557; 0.9896 0.4885 0.5177; 0.1403 0.7521 0.5126; 0.9888 0.6525 0.7440; 0.1612 0.9270 0.7534; 0.3224 0.1794 0.2690; 0.5111 0.4178 0.2461; 0.5023 0.2504 0.5027; 0.3332 0.4961 0.9940; 0.5126 0.7366 0.9906; 0.5146 0.9173 0.2650; 0.5313 0.7521 0.5159; 0.5131 0.9078 0.7417; 0.8279 0.2568 0.9962; 0.6704 0.1585 0.2630; 0.8324 0.2520 0.5092; 0.6724 0.1688 0.7438; 0.8340 0.7399 0.9929; 0.8392 0.9152 0.2702; 0.6817 0.4999 0.5156; 0.8353 0.9076 0.7321", "B": "0.1476 0.2665 0.5103; 0.1485 0.4128 0.7466; 0.0062 0.6736 0.2015; 0.6777 0.9987 0.5063; 0.8333 0.4232 0.7614; 0.6662 0.5041 0.9885; 0.8308 0.7005 0.5372; 0.6844 0.6539 0.7549", "Sc": "0.1591 0.7523 0.9864; 0.3403 0.0040 0.0115; 0.5048 0.2588 0.9986; 0.3338 0.9976 0.4807; 0.3203 0.1727 0.7268; 0.5074 0.4341 0.7444; 0.3320 0.6726 0.2541; 0.3197 0.4904 0.4960; 0.3293 0.6668 0.7352; 0.6767 0.9907 0.9946; 0.8393 0.4229 0.2373; 0.6861 0.6674 0.2518", "N": "0.9959 0.0059 0.1939; 0.1608 0.2569 0.1872; 0.0175 0.1845 0.4552; 0.1430 0.3970 0.4430; 0.9966 0.0140 0.6955; 0.1445 0.2803 0.6728; 0.9934 0.1735 0.9391; 0.1619 0.4132 0.9153; 0.0107 0.5341 0.1835; 0.1386 0.7426 0.1988; 0.9691 0.6619 0.4865; 0.1431 0.9121 0.4448; 0.9925 0.4759 0.7134; 0.1459 0.7587 0.7072; 0.9913 0.6569 0.9311; 0.1623 0.9325 0.9449; 0.3327 0.0009 0.2289; 0.5003 0.2451 0.2085; 0.3024 0.1928 0.4674; 0.5167 0.4207 0.4456; 0.3389 0.9843 0.6860; 0.5074 0.2559 0.6948; 0.3278 0.1748 0.9340; 0.5250 0.4390 0.9448; 0.3345 0.4918 0.1955; 0.5104 0.7570 0.1877; 0.3349 0.6802 0.4664; 0.5404 0.9223 0.4576; 0.2872 0.4848 0.6982; 0.5419 0.7184 0.7055; 0.3388 0.6618 0.9449; 0.5026 0.9019 0.9314; 0.6743 0.9956 0.1959; 0.8314 0.2436 0.1902; 0.6661 0.1480 0.4572; 0.8295 0.4125 0.4385; 0.6732 0.0009 0.6696; 0.8254 0.2818 0.7026; 0.6728 0.1649 0.9335; 0.8122 0.4257 0.9287; 0.6663 0.5031 0.1502; 0.8704 0.7439 0.1890; 0.7015 0.6685 0.4586; 0.8160 0.9442 0.4554; 0.7083 0.5114 0.7068; 0.8145 0.7295 0.6866; 0.6763 0.6437 0.9248; 0.8476 0.9018 0.9258"}}, "run_times": ["one phase's search with PET-MAD, and its r²SCAN+rVV10 relaxations in our DFT code, 6 runs (96 atoms): 186 to 617 s each on 8 vCPUs (AMD EPYC).", "one route's r²SCAN+rVV10 relaxations and elastic bands in our DFT code, with starts and steps from PET-MAD (96 atoms): 936 s on 8 vCPUs (AMD EPYC).", "r²SCAN+rVV10 single points in our DFT code, with a search for lower electronic states and Bader charges (96 atoms): 486 s on 16 vCPUs (AMD EPYC).", "the phases, bands and saddle relaxed again in r²SCAN, in our DFT code, with steps from PET-MAD (96 atoms): 706 s on 8 vCPUs (AMD EPYC).", "r²SCAN single points in our DFT code, with a search for lower electronic states (96 atoms): 322 s on 16 vCPUs (Intel Xeon).", "the phases, bands and saddle relaxed again in PBEsol, in our DFT code, with steps from PET-MAD (96 atoms): 612 s on 8 vCPUs (AMD EPYC).", "PBEsol single points in our DFT code, with a search for lower electronic states (96 atoms): 67 s on 16 vCPUs (AMD EPYC).", "the phases, bands and saddle relaxed again in LDA, in our DFT code, with steps from PET-MAD (96 atoms): 781 s on 8 vCPUs (AMD EPYC).", "LDA single points in our DFT code, with a search for lower electronic states (96 atoms): 60 s on 16 vCPUs (AMD EPYC).", "HSE06 single points in our DFT code, with a search for lower electronic states (96 atoms): 44 s on one H200."]}